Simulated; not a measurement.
{"formula": "ErAl3C3", "space_group": "P6_3/mmc", "property": "electronic permittivity and Born charges", "method": {"name": "HSE06 perturbation theory, with the ions held, on the structure from r²SCAN", "program": "our DFT code", "known_error": "In our tests of HSE06 on 19 crystals without moments, the electronic permittivity was typically 2% from the measured one, and at worst 35% too low, but no tested crystal had 4f in the core."}, "notes": ["The indices and the reflectance, at normal incidence, hold well below the gap and above the vibrations, and the polarisability is by Clausius and Mossotti's relation. A single permittivity is a mean over directions, and the single index and the reflectance follow from the mean electronic permittivity. The principal indices are listed lowest first, and the birefringence is their spread.", "Tensors have x along a and y in the plane of a and b, and a Born tensor is that of the atom at its site's listed position, with a row for each direction of the field. An element's sites are numbered in the structure's order.", "The structure's stability wasn't tested in HSE06.", "The remaining notes are on the crystal's structure and ground state.", "Er is calculated as trivalent, with its 4f electrons held in the core, so their moment and levels are left out. Its PAW file is pslibrary's, regenerated with an added f projector that was set by agreement with VASP."], "caution": "Some of these results are doubtful; see the notes after them.", "structure": {"cell": {"a": 3.405, "c": 17.172}, "sites": [["Er", "2a", 0, 0, 0], ["Al", "2c", "1/3", "2/3", 0.25], ["Al", "4f", "1/3", "2/3", 0.6333], ["C", "2d", "1/3", "2/3", 0.75], ["C", "4f", "1/3", "2/3", 0.092]], "relaxed_in": "r²SCAN", "starting_structure": "a calculated one from the Materials Project"}, "values": {"electronic_permittivity": 9.23, "refractive_index": 3.04, "principal_refractive_indices": [2.984, 2.984, 3.141], "birefringence": 0.157, "reflectance_below_the_gap": 0.255, "electronic_polarisability_Å3_per_formula_unit": 15.1, "electronic_permittivity_tensor": [[8.91, 0, 0], [0, 8.91, 0], [0, 0, 9.87]], "born_charges_e": [{"site": "Er", "mean": 3.9, "tensor": [[4.02, 0, 0], [0, 4.02, 0], [0, 0, 3.67]]}, {"site": "Al1", "mean": 2.9, "tensor": [[2.36, 0, 0], [0, 2.36, 0], [0, 0, 3.97]]}, {"site": "Al2", "mean": 2.33, "tensor": [[2.17, 0, 0], [0, 2.17, 0], [0, 0, 2.66]]}, {"site": "C1", "mean": -3.33, "tensor": [[-2.7, 0, 0], [0, -2.7, 0], [0, 0, -4.6]]}, {"site": "C2", "mean": -4.06, "tensor": [[-4.01, 0, 0], [0, -4.01, 0], [0, 0, -4.18]]}]}, "ground_state": {"method": "r²SCAN", "program": "our DFT code", "energy_above_hull_meV_per_atom": 0, "magnetic_order_without_4f_moments": "none"}, "notes_on_the_results": {"notes": ["Where the gap without exact exchange is narrow or closed, as it is here, HSE06's electronic permittivity can be far off.", "The remaining notes are on the crystal's structure and ground state.", "In r²SCAN, a gap as narrow as this crystal's is often half the real one, or less."]}, "run_times": {"this_property": ["Our DFT code, HSE06 single point (14 atoms, 98 k-points): 41 s on 16 vCPUs (Intel Xeon).", "Our DFT code, HSE06 DFPT permittivity and Born charges with their ground state (14 atoms, 98 k-points, 1,024-point k-mesh for the field's response in a reduced basis, 1,296-point k-mesh for the sum of the electric susceptibility, 16-point k-mesh for the exact exchange in that response): 5.9 min on 32 vCPUs (AMD EPYC).", "Together these used 3.3 vCPU-hours."]}}